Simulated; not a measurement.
{"formula": "RbTaO3", "space_group": "C2/m", "property": "point defect", "of": {"defect": "O vacancy", "site": ["O", "4i", 0.1227, 0, 0.448]}, "method": {"name": "DD-RSH-CAM supercell at one k-point, with the atoms held where r²SCAN left them after a search in PBEsol, and corrected for its size", "program": "VASP 6.6.1, with our DFT code for the band gap and the permittivities, and pydefect 0.10.1 for the correction", "known_error": "Seven anion vacancies' levels were 0.2 eV from measured ones on average."}, "notes": ["The remaining notes are on the crystal's structure and ground state.", "In a wide-gap oxide of Ti, V, Nb, Ta, Mo or W, the gap in r²SCAN is typically 0 to 15% below the measured edge of absorption, by our tests."], "values": {"host_band_gap_eV": 7.0, "stable_charges": [2, 1, 0], "transition_levels": [{"charges": "+2/+1", "above_valence_band_eV": 5.15, "below_conduction_band_eV": 1.84}, {"charges": "+1/0", "above_valence_band_eV": 5.49, "below_conduction_band_eV": 1.51}]}, "structure": {"cell": {"a": 9.614, "b": 8.52, "c": 8.169, "beta": 95.06}, "sites": [["Rb", "4g", 0, 0.234, 0], ["Rb", "4i", 0.3382, 0, 0.2608], ["Ta", "4h", 0, 0.1894, 0.5], ["Ta", "4i", 0.2604, 0, 0.6959], ["O", "4i", 0.1227, 0, 0.448], ["O", "4i", 0.3315, 0, 0.909], ["O", "8j", 0.1135, 0.34, 0.3977], ["O", "8j", 0.1197, 0.1672, 0.7111]], "relaxed_in": "r²SCAN", "starting_structure": "a measured one from the Crystallography Open Database"}, "ground_state": {"method": "r²SCAN", "program": "our DFT code", "energy_above_hull_meV_per_atom": 0, "magnetic_order": "none"}, "notes_on_the_results": {"notes": ["Charges from +2 to −2 were calculated, in a supercell of 60 atoms whose images lie 9.6 Å apart. There, at one mean-value k-point, away from Γ, VASP relaxed twelve defect structures with PBEsol, and then, with r²SCAN, the best at each charge that the defect held. A relaxation stops, often at its first step in the second functional, once it is predicted to gain under 4 meV more in the first or 8 meV in the second, and that gain is counted. One that runs out of steps may have up to 50 meV left. The size correction (after Kumagai and Oba) uses a static permittivity of 8 to 22 by axis. Of three sites it is on the one that is lowest at a charge of +2, by 0.18 and 0.38 eV in PBEsol. Its other charges were started only there, and on another site its levels may differ. Of the four sites that O has, only three were calculated.", "VASP then ran DD-RSH-CAM on three of the defect's structures and on the perfect cell, with the atoms held. Those are the states that were stable in r²SCAN or might become so, and the hybrid hasn't tested any other charge. The valence-band top is the perfect cell's highest level, moved by r²SCAN's step from its k-point to the true top, and the gap of 7.0 eV is DD-RSH-CAM's by our DFT code. These values leave out spin–orbit coupling, which narrows the ground state's gap by 0.03 eV. DD-RSH-CAM's share of exact exchange falls from 100% at short range to 29% at long range, which is the inverse of the crystal's electronic permittivity, and is half way between at 0.4 Å. Where a band edge is made of d levels whose shell isn't full, DD-RSH-CAM's gap can be far too wide: by 1 to 3 eV in the monoxides from MnO to NiO (Liu et al., 2020, J. Phys.: Condens. Matter 32, 015502). In our tests it is 0.7 eV too wide in TiO₂, whose shell is empty, and in LiCoO₂, whose cobalt has no moment, it is 6.5 eV where HSE06 gives 4.2.", "As the Fermi level rises through the gap, the defect's charge goes from +2 to +1, then 0. (+2/+1) lies 5.15 eV above the valence-band top and 1.84 eV below the conduction-band bottom. (+1/0) lies 5.49 eV above the valence-band top and 1.51 eV below the conduction-band bottom. No negative state was found to be stable in the gap.", "Counting from the valence-band top, the study from r²SCAN's energies, in HSE06's gap of 5.1 eV, has (+2/+1) at 3.73 eV; (+1/0) at 4.07 eV. That puts (+2/+1) 1.40 eV and (+1/0) 1.07 eV below HSE06's conduction-band bottom.", "At a charge of +2, its 3 nearest Ta (at first 2.06 to 2.32 Å away) move about 0.2 Å outwards. At a charge of +1, with one unpaired electron and 51% of the atoms' spin on two Ta and one Rb, its 3 nearest Ta (at first 2.06 to 2.32 Å away) move about 0.1 Å outwards. At a charge of 0, its 3 nearest Ta (at first 2.06 to 2.32 Å away) move by under 0.05 Å on average."]}, "run_times": {"this_property": ["Our DFT code, r²SCAN DFPT permittivity and Born charges with their ground state (20 atoms, 32 k-points, further k-points of its own for the field's response): 16 s on 16 vCPUs (AMD EPYC).", "Our DFT code, RPA@r²SCAN dielectric matrix at one q-point with its ground state (20 atoms, 2 k-points, 1,390 empty bands, 150 eV screening cutoff): 48 s on 16 vCPUs (Intel Xeon).", "Our DFT code, DD-RSH-CAM single point (20 atoms, 18 k-points): 58 s on 16 vCPUs (AMD EPYC).", "Our DFT code, DD-RSH-CAM's screened stand-in single point with band energies (20 atoms, 18 k-points, bands at 4 k-points): 56 s on 16 vCPUs (AMD EPYC).", "Our DFT code, r²SCAN single point (20 atoms, 32 k-points): 14 s on 4 vCPUs (Intel Xeon 6975P-C).", "Our DFT code, HSE06 single point with band energies (20 atoms, 18 k-points, bands at 4 k-points): 80 s on 16 vCPUs (AMD EPYC).", "Our DFT code, r²SCAN single point with band energies (20 atoms, 75 k-points, bands at 4 k-points): 17 s on 4 vCPUs (Intel Xeon Platinum 8488C).", "Our DFT code, r²SCAN DFPT Γ-point phonons, permittivity and Born charges with their ground state (20 atoms, 32 k-points, further k-points of its own for the field's response): 31 s on 16 vCPUs (AMD EPYC).", "pydefect, finite-size charge corrections, 14 runs: 2 to 4 s each on 4 vCPUs (AMD EPYC), summing to 41 s.", "Its runs, timed or not, include those on the perfect crystal, and the semilocal search for the defect's structures."]}}